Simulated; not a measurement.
{"series": "Responses to fields and strains: AlN with n Sc on cation sites, in a cell of 48 formula units, with the dopants confined to every second basal plane, stress-free", "what_changes": "the number n", "about": "These values are gathered from the members' own records, and the series may have further members that aren't given here. A pair of members is compared in the methods that have both. The methods disagree on it if two put it in opposite orders, each by more than any stated margin, and it's otherwise too close to tell if one is within that margin. Signs are counted likewise. A percentage is null where the mean size is within the margin. Agreement between methods doesn't show that they're right.", "quantities": [{"quantity": "the wurtzite phase's static permittivity along c", "methods_and_checks": ["DFT, for one domain at 0 K, from structures that the learned potential PET-MAD proposed. Each functional has its own relaxations. Against measurements, the static permittivity of stress-free cells in r²SCAN+rVV10 had errors of −35 to +15% (9 values) in AlN and its alloys."], "members": [{"member": "n = 0 (Al48N48)", "r²SCAN+rVV10": 9.15, "r²SCAN": 9.17, "PBEsol": 9.79, "LDA": 9.53, "HSE06": 9.15}, {"member": "n = 8 (Al40Sc8N48)", "r²SCAN+rVV10": 10.48, "r²SCAN": 10.51, "PBEsol": 11.23, "LDA": 10.98, "HSE06": 10.41}, {"member": "n = 12 (Al36Sc12N48)", "r²SCAN+rVV10": 10.96, "r²SCAN": 10.99, "PBEsol": 11.81, "LDA": 11.57, "HSE06": 10.86}, {"member": "n = 16 (Al32Sc16N48)", "r²SCAN+rVV10": 11.42, "r²SCAN": 11.44, "PBEsol": 12.36, "LDA": 12.14, "HSE06": 11.28}, {"member": "n = 20 (Al28Sc20N48)", "r²SCAN+rVV10": 11.85, "r²SCAN": 11.86, "PBEsol": 12.94, "LDA": 12.74, "HSE06": 11.68}, {"member": "n = 24 (Al24Sc24N48)", "r²SCAN+rVV10": 12.13, "r²SCAN": 12.14, "PBEsol": 13.4, "LDA": 13.28, "HSE06": 11.91}], "agreement": {"margin": 0.05, "all methods": {"on_each_member's_sign": {"agree": 6, "disagree": 0}, "on_each_pair's_order": {"agree": 15, "disagree": 0}}, "r²SCAN against r²SCAN+rVV10": {"on_each_member's_sign": {"agree": 6, "disagree": 0}, "on_each_pair's_order": {"agree": 15, "disagree": 0}, "mean_difference": 0.02, "mean_absolute_difference_as_percent_of_the_mean_size": 0.2, "mean_absolute_difference_in_changes_between_members_as_percent_of_their_mean_size": 0.8}, "PBEsol against r²SCAN+rVV10": {"on_each_member's_sign": {"agree": 6, "disagree": 0}, "on_each_pair's_order": {"agree": 15, "disagree": 0}, "mean_difference": 0.923, "mean_absolute_difference_as_percent_of_the_mean_size": 8.4, "mean_absolute_difference_in_changes_between_members_as_percent_of_their_mean_size": 21.9}, "LDA against r²SCAN+rVV10": {"on_each_member's_sign": {"agree": 6, "disagree": 0}, "on_each_pair's_order": {"agree": 15, "disagree": 0}, "mean_difference": 0.708, "mean_absolute_difference_as_percent_of_the_mean_size": 6.4, "mean_absolute_difference_in_changes_between_members_as_percent_of_their_mean_size": 26.3}, "HSE06 against r²SCAN+rVV10": {"on_each_member's_sign": {"agree": 6, "disagree": 0}, "on_each_pair's_order": {"agree": 15, "disagree": 0}, "mean_difference": -0.117, "mean_absolute_difference_as_percent_of_the_mean_size": 1.1, "mean_absolute_difference_in_changes_between_members_as_percent_of_their_mean_size": 7.4}}}, {"quantity": "the wurtzite phase's e33, in C/m²", "methods_and_checks": ["DFT, for one domain at 0 K, from structures that the learned potential PET-MAD proposed. Each functional has its own relaxations. Against measurements, the constants e of stress-free cells in r²SCAN+rVV10 had errors of −13 to +24% (14 values) in AlN and its alloys."], "members": [{"member": "n = 0 (Al48N48)", "r²SCAN+rVV10": 1.51, "r²SCAN": 1.46, "PBEsol": 1.59, "LDA": 1.64, "HSE06": 1.53}, {"member": "n = 8 (Al40Sc8N48)", "r²SCAN+rVV10": 1.82, "r²SCAN": 1.76, "PBEsol": 1.9, "LDA": 1.99, "HSE06": 1.84}, {"member": "n = 12 (Al36Sc12N48)", "r²SCAN+rVV10": 1.87, "r²SCAN": 1.8, "PBEsol": 1.98, "LDA": 2.07, "HSE06": 1.89}, {"member": "n = 16 (Al32Sc16N48)", "r²SCAN+rVV10": 1.95, "r²SCAN": 1.88, "PBEsol": 2.1, "LDA": 2.21, "HSE06": 1.97}, {"member": "n = 20 (Al28Sc20N48)", "r²SCAN+rVV10": 1.97, "r²SCAN": 1.87, "PBEsol": 2.17, "LDA": 2.3, "HSE06": 1.99}, {"member": "n = 24 (Al24Sc24N48)", "r²SCAN+rVV10": 1.94, "r²SCAN": 1.83, "PBEsol": 2.21, "LDA": 2.4, "HSE06": 1.95}], "agreement": {"margin": 0.015, "all methods": {"on_each_member's_sign": {"agree": 6, "disagree": 0}, "on_each_pair's_order": {"agree": 12, "disagree": 2, "too_close_to_tell": 1}}, "r²SCAN against r²SCAN+rVV10": {"on_each_member's_sign": {"agree": 6, "disagree": 0}, "on_each_pair's_order": {"agree": 13, "disagree": 0, "too_close_to_tell": 2}, "mean_difference": -0.0767, "mean_absolute_difference_as_percent_of_the_mean_size": 4.2, "mean_absolute_difference_in_changes_between_members_as_percent_of_their_mean_size": 15.2}, "PBEsol against r²SCAN+rVV10": {"on_each_member's_sign": {"agree": 6, "disagree": 0}, "on_each_pair's_order": {"agree": 13, "disagree": 1, "too_close_to_tell": 1}, "mean_difference": 0.148, "mean_absolute_difference_as_percent_of_the_mean_size": 8.0, "mean_absolute_difference_in_changes_between_members_as_percent_of_their_mean_size": 48.9}, "LDA against r²SCAN+rVV10": {"on_each_member's_sign": {"agree": 6, "disagree": 0}, "on_each_pair's_order": {"agree": 13, "disagree": 1, "too_close_to_tell": 1}, "mean_difference": 0.258, "mean_absolute_difference_as_percent_of_the_mean_size": 14.0, "mean_absolute_difference_in_changes_between_members_as_percent_of_their_mean_size": 79.3}, "HSE06 against r²SCAN+rVV10": {"on_each_member's_sign": {"agree": 6, "disagree": 0}, "on_each_pair's_order": {"agree": 14, "disagree": 0, "too_close_to_tell": 1}, "mean_difference": 0.0183, "mean_absolute_difference_as_percent_of_the_mean_size": 1.0, "mean_absolute_difference_in_changes_between_members_as_percent_of_their_mean_size": 1.8}}}, {"quantity": "the wurtzite phase's d33 with its plane clamped, in pm/V", "methods_and_checks": ["DFT, for one domain at 0 K, from structures that the learned potential PET-MAD proposed. Each functional has its own relaxations. Against measurements, the constants d of stress-free cells in r²SCAN+rVV10 had errors of −22 to +28% (9 values) in AlN and its alloys."], "members": [{"member": "n = 0 (Al48N48)", "r²SCAN+rVV10": 3.92, "r²SCAN": 3.81, "PBEsol": 4.48, "LDA": 4.43, "HSE06": 4.02}, {"member": "n = 8 (Al40Sc8N48)", "r²SCAN+rVV10": 6.07, "r²SCAN": 5.85, "PBEsol": 6.96, "LDA": 7.01, "HSE06": 6.2}, {"member": "n = 12 (Al36Sc12N48)", "r²SCAN+rVV10": 6.88, "r²SCAN": 6.62, "PBEsol": 8.04, "LDA": 8.17, "HSE06": 7.03}, {"member": "n = 16 (Al32Sc16N48)", "r²SCAN+rVV10": 8.18, "r²SCAN": 7.77, "PBEsol": 9.82, "LDA": 10.1, "HSE06": 8.34}, {"member": "n = 20 (Al28Sc20N48)", "r²SCAN+rVV10": 9.04, "r²SCAN": 8.47, "PBEsol": 11.43, "LDA": 11.93, "HSE06": 9.22}, {"member": "n = 24 (Al24Sc24N48)", "r²SCAN+rVV10": 9.61, "r²SCAN": 8.89, "PBEsol": 12.96, "LDA": 14.29, "HSE06": 9.71}], "agreement": {"margin": 0.05, "all methods": {"on_each_member's_sign": {"agree": 6, "disagree": 0}, "on_each_pair's_order": {"agree": 15, "disagree": 0}}, "r²SCAN against r²SCAN+rVV10": {"on_each_member's_sign": {"agree": 6, "disagree": 0}, "on_each_pair's_order": {"agree": 15, "disagree": 0}, "mean_difference": -0.382, "mean_absolute_difference_as_percent_of_the_mean_size": 5.2, "mean_absolute_difference_in_changes_between_members_as_percent_of_their_mean_size": 11.0}, "PBEsol against r²SCAN+rVV10": {"on_each_member's_sign": {"agree": 6, "disagree": 0}, "on_each_pair's_order": {"agree": 15, "disagree": 0}, "mean_difference": 1.67, "mean_absolute_difference_as_percent_of_the_mean_size": 22.9, "mean_absolute_difference_in_changes_between_members_as_percent_of_their_mean_size": 49.0}, "LDA against r²SCAN+rVV10": {"on_each_member's_sign": {"agree": 6, "disagree": 0}, "on_each_pair's_order": {"agree": 15, "disagree": 0}, "mean_difference": 2.04, "mean_absolute_difference_as_percent_of_the_mean_size": 28.0, "mean_absolute_difference_in_changes_between_members_as_percent_of_their_mean_size": 70.7}, "HSE06 against r²SCAN+rVV10": {"on_each_member's_sign": {"agree": 6, "disagree": 0}, "on_each_pair's_order": {"agree": 15, "disagree": 0}, "mean_difference": 0.137, "mean_absolute_difference_as_percent_of_the_mean_size": 1.9, "mean_absolute_difference_in_changes_between_members_as_percent_of_their_mean_size": 1.6}}}, {"quantity": "the wurtzite phase's thickness coupling kt², in %", "methods_and_checks": ["DFT, for one domain at 0 K, from structures that the learned potential PET-MAD proposed. Each functional has its own relaxations. Against measurements, the coupling of stress-free cells in r²SCAN+rVV10 had errors of −4 to +94% (7 values) in AlN and its alloys."], "members": [{"member": "n = 0 (Al48N48)", "r²SCAN+rVV10": 6.8, "r²SCAN": 6.4, "PBEsol": 7.6, "LDA": 7.9, "HSE06": 7.1}, {"member": "n = 8 (Al40Sc8N48)", "r²SCAN+rVV10": 10.6, "r²SCAN": 9.9, "PBEsol": 11.8, "LDA": 12.5, "HSE06": 11.0}, {"member": "n = 12 (Al36Sc12N48)", "r²SCAN+rVV10": 11.7, "r²SCAN": 10.9, "PBEsol": 13.2, "LDA": 14.2, "HSE06": 12.1}, {"member": "n = 16 (Al32Sc16N48)", "r²SCAN+rVV10": 13.7, "r²SCAN": 12.6, "PBEsol": 15.8, "LDA": 17.2, "HSE06": 14.1}, {"member": "n = 20 (Al28Sc20N48)", "r²SCAN+rVV10": 14.5, "r²SCAN": 13.1, "PBEsol": 17.8, "LDA": 19.5, "HSE06": 15.0}, {"member": "n = 24 (Al24Sc24N48)", "r²SCAN+rVV10": 14.8, "r²SCAN": 13.2, "PBEsol": 19.4, "LDA": 22.6, "HSE06": 15.2}], "agreement": {"margin": 0.15, "all methods": {"on_each_member's_sign": {"agree": 6, "disagree": 0}, "on_each_pair's_order": {"agree": 14, "disagree": 0, "too_close_to_tell": 1}}, "r²SCAN against r²SCAN+rVV10": {"on_each_member's_sign": {"agree": 6, "disagree": 0}, "on_each_pair's_order": {"agree": 14, "disagree": 0, "too_close_to_tell": 1}, "mean_difference": -1.0, "mean_absolute_difference_as_percent_of_the_mean_size": 8.3, "mean_absolute_difference_in_changes_between_members_as_percent_of_their_mean_size": 15.6}, "PBEsol against r²SCAN+rVV10": {"on_each_member's_sign": {"agree": 6, "disagree": 0}, "on_each_pair's_order": {"agree": 15, "disagree": 0}, "mean_difference": 2.25, "mean_absolute_difference_as_percent_of_the_mean_size": 18.7, "mean_absolute_difference_in_changes_between_members_as_percent_of_their_mean_size": 48.2}, "LDA against r²SCAN+rVV10": {"on_each_member's_sign": {"agree": 6, "disagree": 0}, "on_each_pair's_order": {"agree": 15, "disagree": 0}, "mean_difference": 3.63, "mean_absolute_difference_as_percent_of_the_mean_size": 30.2, "mean_absolute_difference_in_changes_between_members_as_percent_of_their_mean_size": 81.6}, "HSE06 against r²SCAN+rVV10": {"on_each_member's_sign": {"agree": 6, "disagree": 0}, "on_each_pair's_order": {"agree": 15, "disagree": 0}, "mean_difference": 0.4, "mean_absolute_difference_as_percent_of_the_mean_size": 3.3, "mean_absolute_difference_in_changes_between_members_as_percent_of_their_mean_size": 1.9}}}, {"quantity": "the wurtzite phase's C33, in GPa", "methods_and_checks": ["DFT, for one domain at 0 K, from structures that the learned potential PET-MAD proposed. Each functional has its own relaxations. Against measurements, the stiffness of stress-free cells in r²SCAN+rVV10 had errors of −16 to +14% (19 values) in AlN and its alloys."], "members": [{"member": "n = 0 (Al48N48)", "r²SCAN+rVV10": 384.0, "r²SCAN": 384.0, "PBEsol": 354.0, "LDA": 371.0, "HSE06": 381.0}, {"member": "n = 8 (Al40Sc8N48)", "r²SCAN+rVV10": 299.0, "r²SCAN": 300.0, "PBEsol": 273.0, "LDA": 284.0, "HSE06": 296.0}, {"member": "n = 12 (Al36Sc12N48)", "r²SCAN+rVV10": 271.0, "r²SCAN": 272.0, "PBEsol": 246.0, "LDA": 254.0, "HSE06": 268.0}, {"member": "n = 16 (Al32Sc16N48)", "r²SCAN+rVV10": 239.0, "r²SCAN": 242.0, "PBEsol": 214.0, "LDA": 219.0, "HSE06": 237.0}, {"member": "n = 20 (Al28Sc20N48)", "r²SCAN+rVV10": 218.0, "r²SCAN": 221.0, "PBEsol": 190.0, "LDA": 193.0, "HSE06": 216.0}, {"member": "n = 24 (Al24Sc24N48)", "r²SCAN+rVV10": 202.0, "r²SCAN": 206.0, "PBEsol": 170.0, "LDA": 168.0, "HSE06": 200.0}], "agreement": {"margin": 1.5, "all methods": {"on_each_member's_sign": {"agree": 6, "disagree": 0}, "on_each_pair's_order": {"agree": 15, "disagree": 0}}, "r²SCAN against r²SCAN+rVV10": {"on_each_member's_sign": {"agree": 6, "disagree": 0}, "on_each_pair's_order": {"agree": 15, "disagree": 0}, "mean_difference": 2.0, "mean_absolute_difference_as_percent_of_the_mean_size": 0.7, "mean_absolute_difference_in_changes_between_members_as_percent_of_their_mean_size": 2.4}, "PBEsol against r²SCAN+rVV10": {"on_each_member's_sign": {"agree": 6, "disagree": 0}, "on_each_pair's_order": {"agree": 15, "disagree": 0}, "mean_difference": -27.7, "mean_absolute_difference_as_percent_of_the_mean_size": 10.3, "mean_absolute_difference_in_changes_between_members_as_percent_of_their_mean_size": 4.4}, "LDA against r²SCAN+rVV10": {"on_each_member's_sign": {"agree": 6, "disagree": 0}, "on_each_pair's_order": {"agree": 15, "disagree": 0}, "mean_difference": -20.7, "mean_absolute_difference_as_percent_of_the_mean_size": 7.7, "mean_absolute_difference_in_changes_between_members_as_percent_of_their_mean_size": 11.6}, "HSE06 against r²SCAN+rVV10": {"on_each_member's_sign": {"agree": 6, "disagree": 0}, "on_each_pair's_order": {"agree": 15, "disagree": 0}, "mean_difference": -2.5, "mean_absolute_difference_as_percent_of_the_mean_size": 0.9, "mean_absolute_difference_in_changes_between_members_as_percent_of_their_mean_size": 0.8}}}]}